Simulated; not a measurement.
{"formula": "BaPbIn2I6", "space_group": "R3", "property": "relaxed structure and formation energy", "method": {"name": "r²SCAN+rVV10", "program": "dft"}, "notes": ["A learned potential took the relaxation's first steps, and DFT finished it. No distortion of lower symmetry was looked for, except any that an order of spins or orbitals brings, so the crystal may be unstable against one.", "The values with spin–orbit coupling rest on a further run, with no atom moved. All the others leave it out. In our tests on four compounds of Pb, formation energies lay 0.12 eV per atom below measured enthalpies on average without the coupling, and 0.03 below with it.", "The hull is built from a list of measured and predicted phases of these elements, in the same method. Most of those were relaxed by a learned potential and then loosely by DFT, which in a few left the potential's cell as it was.", "Without spin–orbit coupling, which lowers free atoms of Tl, Pb, Bi and Po, the cohesive energy is too high.", "A label such as In1 counts that element's sites, in the structure's order.", "The formation energy is relative to bcc Ba, fcc Pb, fcc In and solid I₂.", "Our list of phases has no other structure of this formula, so none was compared.", "Without spin–orbit coupling, the gap in r²SCAN+rVV10 of a halide of Tl or Pb is typically about 10% too narrow.", "With spin–orbit coupling a gap in r²SCAN+rVV10 is usually too narrow, so it needn't be nearer the real one than the gap without."], "values": {"formation_energy_eV_per_atom": -0.966, "energy_above_hull_meV_per_atom": 91, "cohesive_energy_eV_per_atom": 2.9, "band_gap_eV": 2.5, "gap_is_direct": false, "least_direct_gap_eV": 2.65, "density_g_per_cm3": 4.69, "volume_Å3_per_atom": 47.26, "magnetic_order": "none", "formation_energy_with_spin_orbit_eV_per_atom": -0.927, "band_gap_with_spin_orbit_eV": 1.78, "least_direct_gap_with_spin_orbit_eV": 1.87, "dimensions_of_bonding": 3, "is_polar": true, "nearest_neighbours_Å": {"Pb–I": 3.21, "Ba–I": 3.39, "In–I": 3.44}, "neighbours": {"Ba": "6 I (3 at 3.39 and 3 at 3.46 Å) [BaI₆ octahedron, angles 84 to 104°]", "Pb": "6 I (3 at 3.21 and 3 at 3.24 Å) [PbI₆ octahedron, angles 84 to 98°]", "In1": "6 I (3 at 3.44 and 3 at 3.46 Å) [InI₆ octahedron, angles 78 to 108°]", "In2": "6 I (3 at 3.44 and 3 at 3.48 Å) [InI₆ octahedron, angles 79 to 104°]", "I1": "1 Pb at 3.21 Å, 1 Ba at 3.46 Å and 2 In at 3.46 and 3.48 Å", "I2": "1 Pb at 3.24 Å, 1 Ba at 3.39 Å and 2 In at 3.44 Å"}, "lowest_mixture_of_other_formulas": [{"formula": "InI", "space_group": "Cmcm", "share_of_atoms": 0.4, "formation_energy_eV_per_atom": -0.522, "structure_is_from": "the Materials Project"}, {"formula": "PbI2", "space_group": "P6_3mc", "share_of_atoms": 0.3, "formation_energy_eV_per_atom": -0.732, "structure_is_from": "the Materials Project"}, {"formula": "BaI2", "space_group": "Pnma", "share_of_atoms": 0.3, "formation_energy_eV_per_atom": -2.096, "structure_is_from": "the Materials Project"}], "energy_above_that_mixture_meV_per_atom": 91}, "structure": {"cell": {"a": 8.671, "c": 21.777}, "sites": [["Ba", "3a", 0, 0, 0], ["Pb", "3a", 0, 0, 0.4931], ["In", "3a", 0, 0, 0.2898], ["In", "3a", 0, 0, 0.7973], ["I", "9b", 0.0439, 0.3416, 0.5663], ["I", "9b", 0.047, 0.6699, 0.0648]], "relaxed_in": "r²SCAN+rVV10", "before_relaxation": {"source": "a calculated one from the Alexandria database", "space_group": "R3", "cell": {"a": 8.704, "c": 22.91}, "sites": [["Ba", "3a", 0, 0, 0], ["Pb", "3a", 0, 0, 0.4964], ["In", "3a", 0, 0, 0.2997], ["In", "3a", 0, 0, 0.8034], ["I", "9b", 0.0409, 0.3423, 0.5688], ["I", "9b", 0.0492, 0.678, 0.0712]]}}, "notes_on_the_results": {"notes": ["Through its 6 I, Ba shares a face with 1 In, edges with 3 In, and corners with 6 Pb and 3 In. Through its 6 I, Pb shares a face with 1 In, edges with 3 In, and corners with 6 Ba and 3 In. Through its 6 I, In1 shares a face with 1 Pb, edges with 3 Ba, and corners with 3 Pb and 6 In (In–I–In 122 to 132°). Through its 6 I, In2 shares a face with 1 Ba, edges with 3 Pb, and corners with 3 Ba and 6 In (In–I–In 122 to 132°).", "No moments survive from a start with parallel spins.", "The band gap is indirect, from Γ to the zone-boundary point k = (0, 0, 1.5). The least direct gap lies at a point near k = (0.05, 0.08, 0.56). Here k is in the reciprocal axes of the conventional cell."], "on_the_method": {"known_error": "On compounds with a large volume per atom in our tests, it missed measured formation enthalpies by 0.06 eV per atom and volumes by 1.7% on average. Its competing phases and elements may have used any of our builds. Put on one zero, their energies agreed within 0.13 meV per atom in nine of ten, but about one magnetic run in fifty ended in another state."}}, "run_times": {"relaxation_and_ground_state": ["The learned potential PET-MAD, first guess at the structure, which DFT may not use (10 atoms): 9 s on 4 vCPUs (AMD EPYC).", "r²SCAN+rVV10 single point, 2 runs (10 atoms): 11 s (16 k-points) and 31 s (25 k-points, spin-polarised) on 4 vCPUs (Intel Xeon).", "r²SCAN+rVV10 relaxation, 2 runs (10 atoms): 17 s (98 k-points, 2 steps) and 26 s (25 k-points, 7 steps) on 16 vCPUs (Intel Xeon).", "r²SCAN+rVV10 single point with band energies (10 atoms, 3×3×3 k-mesh, bands at 43 k-points): 16 s on 16 vCPUs (Intel Xeon).", "r²SCAN+rVV10 single point with band energies, 3 runs (10 atoms, 3×3×3 k-mesh): from 27 s to 34 s (both of those: bands at 15 k-points) on 4 vCPUs (Intel Xeon), summing to 93 s.", "r²SCAN+rVV10+SOC single point with band energies, 2 runs (10 atoms, 16 k-points): 19 s (bands at 10 k-points) and 25 s (with a search for the band edges over many further k-points) on 16 vCPUs (Intel Xeon).", "Together these used 37 vCPU-minutes."]}}